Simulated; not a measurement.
{"formula": "Ca8PdCu2", "space_group": "Cm", "property": "electric field gradients and quadrupole couplings", "method": {"name": "r²SCAN", "program": "our DFT code", "known_error": "In our tests on 74 crystals, 83 quadrupole couplings of various elements lay typically 10% from the measured ones, and within 25% four times in five, though small ones can be far off."}, "notes": ["The gradients are for atoms at rest. Vzz is the tensor's principal value of largest size. A coupling is the size of eQVzz/h, for the isotope's tabulated quadrupole moment Q (Stone, IAEA, INDC(NDS)-0833, 2021). A site's number counts its element's sites in the structure's order.", "The gradient at Pd is what is left of large parts that cancel. In our repeats of gradients over 0.3 × 10²¹ V/m² that passed our other checks, our DFT code's and VASP's sizes differed by over a quarter at 3 of 36 sites of Pd and 12 of 55 of Pt."], "caution": "Some of these results are doubtful; see the notes after them.", "structure": {"cell": {"a": 8.713, "b": 13.173, "c": 6.535, "beta": 110.48}, "sites": [["Ca", "2a", 0, 0, 0], ["Ca", "2a", 0.2926, 0, 0.6224], ["Ca", "4b", 0.1359, 0.2985, 0.7892], ["Ca", "4b", 0.3542, 0.3699, 0.394], ["Ca", "4b", 0.4322, 0.1338, 0.1822], ["Pd", "2a", 0.6409, 0, 0.0136], ["Cu", "4b", 0.1588, 0.1865, 0.3363]], "relaxed_in": "r²SCAN", "starting_structure": "a calculated one from the Alexandria database"}, "values": {"sites": {"Ca1": {"Vzz_1e21_V_per_m2": 0.34, "asymmetry": 0.62, "isotope": "43Ca", "quadrupole_coupling_size_MHz": 0.337, "highest_NQR_line_MHz": 0.069}, "Ca2": {"Vzz_1e21_V_per_m2": 1.76, "asymmetry": 0.66, "isotope": "43Ca", "quadrupole_coupling_size_MHz": 1.73, "highest_NQR_line_MHz": 0.354}, "Ca3": {"Vzz_1e21_V_per_m2": -2.47, "asymmetry": 0.4, "isotope": "43Ca", "quadrupole_coupling_size_MHz": 2.43, "highest_NQR_line_MHz": 0.513}, "Ca4": {"Vzz_1e21_V_per_m2": 1.25, "asymmetry": 0.19, "isotope": "43Ca", "quadrupole_coupling_size_MHz": 1.23, "highest_NQR_line_MHz": 0.263}, "Ca5": {"Vzz_1e21_V_per_m2": 2.71, "asymmetry": 0.8, "isotope": "43Ca", "quadrupole_coupling_size_MHz": 2.67, "highest_NQR_line_MHz": 0.533}, "Pd": {"Vzz_1e21_V_per_m2": 1.74, "asymmetry": 0.43, "isotope": "105Pd", "quadrupole_coupling_size_MHz": 27.8, "highest_NQR_line_MHz": 8.06}, "Cu": {"Vzz_1e21_V_per_m2": -3.36, "asymmetry": 0.61, "Vzz_axis": "at 76° to its shortest bond (to Ca)", "isotope": "63Cu", "quadrupole_coupling_size_MHz": 17.9, "highest_NQR_line_MHz": 9.48}}}, "ground_state": {"method": "r²SCAN", "program": "our DFT code", "energy_above_hull_meV_per_atom": 97, "magnetic_order": "none"}, "notes_on_the_results": {"notes": ["By Löwdin's projections, Cu's d orbitals hold 9.78 electrons, and dxy + dx²−y² − (dxz + dyz)/2 − dz² is −0.02, with z along the axis of Vzz. These counts move charge from anions to cations, so they compare only between sites with like neighbours, and to about 0.03 electron. A positive imbalance makes Vzz more positive, but uneven p orbitals, which aren't counted, often outweigh it.", "At Ca1, Ca2, Ca3, Ca4, Ca5 and Pd, a coarser mesh of k-points may change the gradient by up to a quarter, or by 0.04 × 10²¹ V/m² where it is small.", "Where the asymmetry is near 1, Vzz's sign and axis say little."]}, "run_times": {"this_property": ["Our DFT code, r²SCAN single point with electric field gradients, 2 runs (11 atoms): 25 s (270 k-points) and 36 s (576 k-points) on 16 vCPUs (AMD EPYC).", "Our DFT code, r²SCAN single point (11 atoms, 270 k-points): 49 s on 16 vCPUs (Intel Xeon).", "Together these used 29 vCPU-minutes."]}}